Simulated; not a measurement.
{"kind": "a ferroelectric domain wall in a random alloy", "material": "Zn₀.₇₅₀Mg₀.₂₅₀O", "phase": "wurtzite (P6₃mc), whose non-polar parent has flat hexagonal layers. That phase is assumed, and needn't be the stable one, nor switch in practice", "condition": "on its own relaxed lattice", "wall": "180° wall on (10-10), the zigzag inversion boundary IDB*", "method": "Plane-wave PAW DFT at 0 K, with no applied field and no zero-point energy, in the DFT code, whose builds are named with the runs below. The main method is r²SCAN+rVV10, on whose forces the structures were relaxed. The periodic cell has 216 sites and two walls, and is 25 Å long. It holds one random arrangement (number 3), with the guests spread evenly over the planes, and its lattice is the single domain's, relaxed in the host's shape. The wall's energy is the mean of four walls, from two cells in which the domains have changed places, so that the alloy's local preference for either domain cancels. One wall was then put at four places, 2.8 Å apart, which climbing elastic bands join, with the wall held flat, so that all the rows of atoms in one plane reverse together. A wall that moves row by row meets lower barriers. The learned potential PET-MAD proposed starts and steps. It relaxed 6 shaken copies of each single domain, 11 of each place of the wall and several starting paths for each band, and DFT tried the lowest. A copy of a single domain in which a row had reversed wasn't counted, though in a rich alloy one can be lower. The values in r²SCAN, PBEsol, LDA and HSE06 are single points on the main method's structures, stretched as each one's lattice of the pure host is, which tend to agree better than separate relaxations would. In a rich alloy the pure host's stretch leaves the other methods under stress. The DFT code's energies are on a shifted 2×2×1 k-mesh, at a cutoff of 540 eV (510 in HSE06). Its search for lower electronic states was on for each of those points, which were closed shells, without spin.", "numerical_checks": "One arrangement in a small cell is only a sample. Along one series of AlScN the wall's energy strayed from a smooth trend by up to about 20%. Barriers hold only for the cell that is named, since in AlN eight lone defects' effects on one changed by 100% of their mean size, on average, in a cell of twice the area.", "series": ["The 180° wall on (10-10), the zigzag inversion boundary IDB*, in ZnO alloyed with Mg, in arrangement 3, changing the share of its Zn that is replaced", "The 180° wall on (10-10), the zigzag inversion boundary IDB*, in ZnO with about 25% of its Zn replaced, in arrangement 3, changing the guests"], "lab_check": "No measured barrier or binding energy was found, nor any directly measured wall energy, so those are unchecked. The main method met five of six marks on walls' structure and gap, which were set beforehand. At GaN's (10-10) wall one domain's Ga layers lie 7.5 pm along c from the other's N layers, against a measured 8 ± 1 (7% less), and the wall expands by 4.7 pm, against 0 ± 4, which is the miss (1.7% of the planes' spacing; Labat et al., doi:10.1021/acsnano.5b03857). That plane is lower than (11-20), as is seen. The gap there is unchanged within 0.4%, where luminescence suggests a fall of 0.55% (arXiv:1607.04036). That met its mark only barely, so small changes of a gap shouldn't be trusted. In GaN with 31% Sc, the steps between facing columns are 2% larger for the metals, and 15% smaller for N, than those imaged in a film that its authors modelled at that share (arXiv:2312.08645).", "wall_energy_mJ_per_m2": {"r²SCAN+rVV10": 173, "r²SCAN": 158, "PBEsol": 155, "LDA": 178, "HSE06": 139}, "mean_barrier_of_the_three_steps_in_both_directions_mJ_per_m2": {"r²SCAN+rVV10": 223, "r²SCAN": 218, "PBEsol": 214, "LDA": 240, "HSE06": 216}, "agreement": "The methods agree on the sign of the wall's energy, and span 22% of the largest value. The methods agree on the sign of the mean barrier to one step of the wall, and span 11% of the largest value.", "frame": "The wall lies in the xy plane, with the domain A above it and B below, and a step moves it upwards, so that B grows. From the non-polar parent, A's cations are shifted against its anions towards +x, and B's towards −x, and at a 90° wall both towards +z as well. A row is a line of atoms along x.", "steps": [{"band": 1, "cations_in_the_rows_that_reverse": {"Zn": 9, "Mg": 3}, "barrier_upwards_and_downwards_eV": {"r²SCAN+rVV10": [1.366, 1.352], "r²SCAN": [1.349, 1.335], "PBEsol": [1.317, 1.306], "LDA": [1.434, 1.428], "HSE06": [1.349, 1.338]}}, {"band": 2, "cations_in_the_rows_that_reverse": {"Mg": 3, "Zn": 9}, "barrier_upwards_and_downwards_eV": {"r²SCAN+rVV10": [1.383, 1.425], "r²SCAN": [1.362, 1.404], "PBEsol": [1.334, 1.363], "LDA": [1.46, 1.475], "HSE06": [1.358, 1.391]}}, {"band": 3, "cations_in_the_rows_that_reverse": {"Zn": 9, "Mg": 3}, "barrier_upwards_and_downwards_eV": {"r²SCAN+rVV10": [1.433, 1.403], "r²SCAN": [1.415, 1.385], "PBEsol": [1.39, 1.382], "LDA": [1.506, 1.521], "HSE06": [1.402, 1.385]}}], "in_r²SCAN+rVV10": {"lattice_Å": {"a": 3.235, "c": 5.17}, "shift_between_the_domains_as_a_share_of_the_pure_host's": 0.976, "wall's_area_in_the_cell_Å2": 100.3, "pure_host's_wall_energy_mJ_per_m2": 185, "bonds_and_charges": {"about": "An ion's neighbours are the counter-ions within 1.27 times the mean of its three shortest bonds.", "in_a_single_domain": {"Mg": {"ions_by_number_of_neighbours": {"4": 27}, "shortest_mean_longest_bond_Å": [1.949, 1.959, 1.97], "least_and_most_Bader_charge": [1.73, 1.74]}, "O": {"least_and_most_Bader_charge": [-1.6, -1.29]}, "Zn": {"ions_by_number_of_neighbours": {"4": 81}, "shortest_mean_longest_bond_Å": [1.958, 1.97, 1.985], "least_and_most_Bader_charge": [1.27, 1.29]}}, "within_2.9_Å_of_the_walls": {"Mg": {"ions_by_number_of_neighbours": {"4": 12}, "shortest_mean_longest_bond_Å": [1.937, 1.956, 2.003], "least_and_most_Bader_charge": [1.74, 1.74]}, "O": {"least_and_most_Bader_charge": [-1.6, -1.29]}, "Zn": {"ions_by_number_of_neighbours": {"4": 36}, "shortest_mean_longest_bond_Å": [1.941, 1.969, 2.042], "least_and_most_Bader_charge": [1.27, 1.29]}}}}, "gap_on_the_k-mesh,_which_misses_Γ,_in_a_single_domain_and_with_the_walls_eV": {"r²SCAN+rVV10": [2.48, 2.5], "HSE06": [3.71, 3.73]}, "structure_in_r²SCAN+rVV10": {"about": "The atoms within 2.9 Å of the plane where the domains were joined, in Å.", "cell": [[10.34, 0.0, 0.0], [0.0, 9.704, 0.0], [-0.004, 1.616, 25.333]], "atoms": ["Zn -0.254 6.451 -1.880", "O 2.935 6.470 -1.885", "Zn -0.257 0.027 -1.893", "O 2.930 -0.002 -1.885", "Zn -0.276 3.223 -1.876", "O 2.948 3.222 -1.907", "Zn 4.916 6.482 -1.871", "O 8.106 6.468 -1.900", "Zn 4.909 -0.014 -1.878", "O 8.103 0.007 -1.906", "Mg 4.908 3.244 -1.889", "O 8.084 3.231 -1.918", "Zn 2.322 8.085 -0.993", "O 0.280 8.092 -0.959", "Mg 2.355 1.622 -0.970", "O 0.356 1.623 -0.961", "Zn 2.364 4.833 -0.983", "O 0.333 4.839 -0.955", "Mg 7.544 8.092 -0.982", "O 5.549 8.090 -0.974", "Zn 7.509 1.616 -0.996", "O 5.469 1.624 -0.963", "Zn 7.527 4.851 -0.986", "O 5.491 4.851 -0.977", "Mg 0.375 8.079 0.999", "O 2.369 8.089 0.979", "Mg 0.366 1.623 1.003", "O 2.369 1.613 0.986", "Zn 0.388 4.856 1.019", "O 2.420 4.850 0.985", "Zn 5.583 8.091 0.991", "O 7.621 8.069 0.973", "Zn 5.566 1.611 0.999", "O 7.600 1.612 0.970", "Zn 5.533 4.847 0.980", "O 7.562 4.852 0.974", "Zn 2.989 9.706 1.889", "O -0.192 9.703 1.907", "Zn 2.984 3.214 1.901", "O -0.206 3.237 1.918", "Zn 3.003 6.485 1.884", "O -0.225 6.469 1.908", "Zn 8.167 9.692 1.907", "O 4.968 9.697 1.904", "Zn 8.154 3.248 1.892", "O 4.965 3.228 1.906", "Mg 8.153 6.445 1.905", "O 4.985 6.477 1.906"]}, "run_times": ["r²SCAN+rVV10 relaxation of the unit cell, with starts or steps proposed by the learned potential PET-MAD, and its Berry phases (4 atoms): 22 s on 8 vCPUs (AMD EPYC).", "r²SCAN+rVV10 relaxations and elastic bands of a clean wall in the DFT code, with starts or steps proposed by the learned potential PET-MAD (36 atoms): 310 s on 8 vCPUs (AMD EPYC).", "r²SCAN+rVV10 single points, with a search for lower electronic states (36 atoms): 49 s on 8 vCPUs (AMD EPYC).", "r²SCAN+rVV10 relaxations of the alloy's two single domains, in the DFT code, with starts or steps proposed by the learned potential PET-MAD (216 atoms): 302 s on 16 vCPUs (Intel Xeon).", "r²SCAN+rVV10 relaxations of the alloy with the wall at one place, in the DFT code, with starts or steps proposed by the learned potential PET-MAD, 5 runs (216 atoms): 144 to 401 s each on 16 vCPUs (AMD EPYC, Intel Xeon).", "r²SCAN+rVV10 elastic bands of one step of the wall, in the DFT code, with starts or steps proposed by the learned potential PET-MAD, 3 runs (216 atoms): 1,691 to 4,175 s each on 16 vCPUs (AMD EPYC, Intel Xeon).", "r²SCAN+rVV10 single points, with a search for lower electronic states (216 atoms): 633 s on 16 vCPUs (AMD EPYC).", "r²SCAN relaxation of the unit cell, with starts or steps proposed by the learned potential PET-MAD, and its Berry phases (4 atoms): 23 s on 8 vCPUs (AMD EPYC).", "r²SCAN single points, with a search for lower electronic states (216 atoms): 784 s on 16 vCPUs (AMD EPYC).", "PBEsol relaxation of the unit cell, with starts or steps proposed by the learned potential PET-MAD, and its Berry phases (4 atoms): 19 s on 8 vCPUs (AMD EPYC).", "PBEsol single points, with a search for lower electronic states (216 atoms): 475 s on 16 vCPUs (AMD EPYC).", "LDA relaxation of the unit cell, with starts or steps proposed by the learned potential PET-MAD, and its Berry phases (4 atoms): 22 s on 8 vCPUs (AMD EPYC).", "LDA single points, with a search for lower electronic states (216 atoms): 848 s on 16 vCPUs (Intel Xeon).", "HSE06 relaxation of the unit cell, with starts or steps proposed by the learned potential PET-MAD (4 atoms): 25 s on 8 vCPUs (AMD EPYC).", "HSE06 single points, with a search for lower electronic states (216 atoms): 239 s on one H100."]}